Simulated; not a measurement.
{"material": "amorphous SiO₂/largely crystalline HfO₂ with an oxide layer of 75% Ba and 25% Cs", "family": "dipole layers between amorphous silica and largely crystalline hafnia", "design": {"dopant": "Ba", "codopant": "Cs", "share": 25}, "added_cations_1e14_per_cm2": {"Ba": 5.44, "Cs": 1.81}, "method": "Learned potentials made this structure. NEP89 quenched the two films, and PET-MAD relaxed them, and then, with every mass set to 25 u, melted the middle of the stack at 5000 K, held it at 3200 K for 4.5 ps, cooled it to 1400 K in 9 ps and then to 100 K, and relaxed it. r²SCAN at 500 eV (PAW, Γ point, dipole correction) then relaxed it for up to 12 steps, towards 0.12 eV/Å. Atoms tagged 0 stayed where the potentials put them, and those tagged 2 moved as one body. The undoped stacks' and crystalline oxides' values were calculated beforehand in the DFT code, with the same PAW files. A threshold shift is the vacuum step of a blank, which is the same stack with a layer of HfO₂, less this stack's.", "check_against_measurements": "This method missed its check: for six elements, differences between mean shifts were 0.32 V off, where 0.25 was allowed and predicting no change gives 0.44. That supports a large change's direction, and not its size. The other quantities are unchecked. No measured shift was compared for Ba. No measured shift was compared for Cs.", "limits": "There is no silicon channel, gate metal or fixed charge, and the layer was put at the interface by hand. The potentials have no explicit long-range electrostatics. PET-MAD's energies favour large dipoles more than r²SCAN's do, so it probably exaggerates differences between layers. The slab's free faces can set its gap. The melt's height is fixed by an assumed volume for each oxide, which the added thickness mostly repeats.", "note": "This is one small glass. Its step scatters from glass to glass by 0.6 to 1.2 V, depending on the layer, so only the mean of many is a prediction. A state's shares are as the DFT code divides it among the atoms, and another division would give other shares.", "zero_of_the_shifts": "The blank only adds HfO₂ to HfO₂, which should shift nothing, yet its vacuum step lies 0.26 ± 0.05 V from that of the stack with no layer, for an unknown cause. So the zero of these shifts is unsure by about that much, and those from the blank were mostly more negative than the measured ones.", "threshold_shift_of_all_cells_V": {"mean": -1.542, "standard_error": 0.089, "cells": 127, "mean_from_the_stack_with_no_layer": -1.273}, "r2SCAN": {"vacuum_step_hafnia_less_silica_eV": 0.362, "slab_gap_eV": 3.105, "highest_filled_state_shares": {"O": 0.92, "Si": 0.0, "Hf": 0.01, "Ba": 0.06, "Cs": 0.0}, "lowest_empty_state_shares": {"O": 0.67, "Si": 0.23, "Hf": 0.0, "Ba": 0.06, "Cs": 0.03}, "threshold_shift_V": -1.159, "largest_force_left_eV_per_angstrom": 0.076, "dopants": {"Ba": {"effective_coordination_number": 4.95, "oxygen_bond_angstrom": 2.637, "share_of_its_oxygens_on_Si": 0.46, "share_of_its_oxygens_on_Hf": 0.58}, "Cs": {"effective_coordination_number": 8.07, "oxygen_bond_angstrom": 3.236, "share_of_its_oxygens_on_Si": 0.88, "share_of_its_oxygens_on_Hf": 0.19}}, "Si_O_Si_bridges": 44, "oxygens_on_one_Si": 8, "O_O_bonds": 0}, "structure_from_the_learned_potentials": {"cell_angstrom": [10.5, 10.5, 30.0], "elements": "O Si O O Si O O O Si O O O Si Si O O Si O O Si Si Si O O O O O O O Si Si O O Si O Si Si O Si O O O O O O O Si O O Si O Si O Si O Si O O O Si O O O Si O O Si Si O O O O O O Hf O O Hf O Hf O Hf O O Hf O O O O O O Hf O O Hf Hf O O Hf O Hf O O O O O O Hf Hf Hf O Hf O Hf Hf O Hf O O O O Hf O O O Hf Hf O O Hf O O O Hf O O Hf O O O Hf O O O Ba O O Cs O O Ba Ba O O Ba O Ba Ba Cs", "tags": "111010011110011110000000011011011100110100001000111110100110100100001011222122221211212122112121111122112111112221121122112212211222121112221221111111111111111", "positions_angstrom": [[5.042, 8.052, 14.66], [2.089, 1.832, 15.845], [5.957, 6.159, 9.236], [5.727, 4.44, 7.395], [2.96, 8.237, 10.945], [9.86, 3.636, 5.995], [4.069, 10.345, 7.734], [7.307, 8.008, 10.56], [2.001, 0.766, 10.839], [6.961, 3.953, 9.83], [3.528, 7.818, 12.39], [3.89, 1.062, 5.391], [5.192, 7.603, 6.179], [5.982, 1.181, 11.249], [0.806, 4.92, 10.159], [3.257, 5.704, 9.205], [1.646, 6.037, 9.36], [2.062, 2.992, 5.744], [9.553, 6.292, 6.153], [6.739, 4.906, 8.552], [4.602, 10.347, 6.188], [10.162, 10.208, 6.621], [0.714, 2.523, 7.931], [4.682, 3.587, 5.307], [3.867, 2.398, 7.65], [8.207, 8.907, 13.163], [2.254, 1.378, 12.309], [0.279, 1.008, 5.824], [8.913, 2.263, 9.276], [8.412, 8.583, 9.466], [3.622, 2.554, 6.03], [1.717, 7.339, 10.387], [4.851, 1.667, 12.331], [7.719, 9.177, 11.684], [6.201, 0.14, 6.356], [4.479, 6.776, 9.023], [3.677, 8.515, 13.897], [0.513, 5.182, 12.897], [4.22, 1.172, 8.676], [3.009, 1.243, 9.724], [7.399, 4.626, 5.419], [4.439, 8.884, 5.481], [8.222, 4.952, 7.866], [5.248, 6.187, 5.384], [5.514, 1.272, 9.669], [1.017, 6.368, 7.86], [5.783, 4.693, 5.802], [9.318, 7.638, 8.489], [3.838, 10.123, 13.618], [10.266, 5.164, 11.475], [0.544, 1.278, 10.378], [3.574, 1.164, 13.258], [1.133, 3.117, 15.818], [8.778, 4.847, 6.319], [6.448, 10.2, 11.636], [7.301, 9.563, 6.859], [8.658, 9.953, 6.08], [9.436, 6.5, 11.277], [2.196, 9.666, 11.04], [10.303, 7.266, 7.244], [7.32, 2.092, 11.462], [10.142, 0.188, 8.175], [4.367, 7.405, 7.549], [8.159, 3.062, 10.459], [7.586, 9.566, 8.461], [0.325, 8.695, 6.591], [10.347, 1.604, 8.942], [0.586, 2.57, 6.316], [9.215, 3.847, 11.379], [6.732, 8.081, 6.456], [9.056, 9.557, 10.674], [4.235, 8.06, 9.984], [8.773, 9.452, 22.679], [5.273, 6.729, 22.878], [1.774, 8.204, 24.264], [7.312, 8.278, 20.376], [3.515, 1.808, 24.687], [0.02, 0.367, 23.157], [5.266, 4.2, 22.681], [0.02, 5.616, 23.164], [10.248, 8.426, 19.889], [5.275, 8.203, 24.268], [3.56, 5.262, 21.019], [3.11, 1.796, 17.153], [7.021, 0.365, 23.165], [6.617, 7.46, 17.491], [7.019, 1.805, 24.693], [5.307, 2.553, 18.86], [0.023, 9.499, 24.631], [1.771, 6.729, 22.876], [4.272, 5.217, 15.022], [8.764, 4.058, 20.456], [1.77, 1.48, 22.872], [7.079, 2.874, 20.686], [8.767, 2.952, 24.268], [1.596, 9.506, 20.516], [2.091, 7.725, 19.619], [6.853, 5.281, 15.779], [7.212, 1.66, 18.813], [8.744, 5.791, 19.13], [1.768, 2.951, 24.265], [7.026, 9.499, 24.641], [1.768, 5.128, 18.996], [3.292, 2.715, 20.385], [3.523, 7.059, 24.687], [1.966, 0.079, 18.934], [3.565, 10.376, 20.966], [5.307, 3.879, 20.506], [8.784, 9.704, 20.489], [3.522, 6.337, 19.174], [0.02, 1.804, 24.689], [3.521, 5.616, 23.163], [8.772, 6.73, 22.877], [3.654, 1.228, 19.037], [1.651, 3.932, 20.635], [8.77, 1.482, 22.875], [6.808, 6.665, 19.316], [8.412, 0.006, 18.733], [3.525, 9.502, 24.639], [0.024, 7.057, 24.692], [8.489, 3.164, 18.621], [0.211, 6.594, 19.204], [5.278, 9.45, 22.683], [5.271, 1.478, 22.879], [6.913, 5.374, 21.014], [8.774, 8.203, 24.265], [7.02, 5.615, 23.166], [0.07, 5.481, 21.034], [4.916, 7.617, 19.924], [3.52, 0.366, 23.162], [7.011, 4.248, 24.642], [1.777, 9.45, 22.678], [7.068, 1.488, 16.834], [5.267, 2.953, 24.267], [7.005, 0.232, 21.038], [0.022, 0.152, 21.094], [5.461, 9.426, 20.553], [8.762, 4.202, 22.684], [7.025, 7.055, 24.693], [1.768, 4.2, 22.682], [5.318, 6.535, 16.015], [0.013, 4.247, 24.638], [3.516, 4.25, 24.639], [10.476, 2.975, 20.48], [0.128, 8.048, 12.751], [2.294, 8.115, 14.582], [0.181, 6.75, 17.245], [9.952, 1.858, 13.592], [3.677, 6.804, 17.247], [5.314, 5.2, 18.923], [9.078, 4.626, 16.677], [1.722, 8.924, 16.931], [3.318, 2.038, 14.585], [5.235, 10.449, 18.858], [5.287, 3.13, 16.149], [1.335, 0.472, 15.508], [7.479, 9.603, 16.388], [1.887, 5.446, 15.196], [6.442, 5.83, 12.499]]}, "structure_after_r2SCAN": {"cell_angstrom": [10.5, 10.5, 30.0], "elements": "O Si O O Si O O O Si O O O Si Si O O Si O O Si Si Si O O O O O O O Si Si O O Si O Si Si O Si O O O O O O O Si O O Si O Si O Si O Si O O O Si O O O Si O O Si Si O O O O O O Hf O O Hf O Hf O Hf O O Hf O O O O O O Hf O O Hf Hf O O Hf O Hf O O O O O O Hf Hf Hf O Hf O Hf Hf O Hf O O O O Hf O O O Hf Hf O O Hf O O O Hf O O Hf O O O Hf O O O Ba O O Cs O O Ba Ba O O Ba O Ba Ba Cs", "tags": "111010011110011110000000011011011100110100001000111110100110100100001011222122221211212122112121111122112111112221121122112212211222121112221221111111111111111", "positions_angstrom": [[5.038, 8.021, 14.564], [1.997, 1.732, 15.724], [5.959, 6.161, 9.224], [5.727, 4.44, 7.395], [2.934, 8.226, 10.898], [9.86, 3.636, 5.995], [4.069, 10.345, 7.734], [7.276, 7.984, 10.539], [1.982, 0.744, 10.818], [6.938, 3.922, 9.805], [3.54, 7.777, 12.307], [3.89, 1.062, 5.391], [5.192, 7.603, 6.179], [5.974, 1.15, 11.236], [0.819, 4.869, 10.118], [3.266, 5.689, 9.185], [1.652, 6.005, 9.346], [2.062, 2.992, 5.744], [9.553, 6.292, 6.153], [6.739, 4.906, 8.552], [4.602, 10.347, 6.188], [10.162, 10.208, 6.621], [0.714, 2.523, 7.931], [4.682, 3.587, 5.307], [3.867, 2.398, 7.65], [8.171, 8.847, 13.155], [2.237, 1.353, 12.277], [0.279, 1.008, 5.824], [8.896, 2.246, 9.236], [8.4, 8.565, 9.47], [3.622, 2.554, 6.03], [1.701, 7.31, 10.355], [4.833, 1.636, 12.295], [7.691, 9.131, 11.678], [6.201, 0.14, 6.356], [4.479, 6.776, 9.023], [3.667, 8.464, 13.81], [0.454, 5.197, 12.83], [4.22, 1.172, 8.676], [2.994, 1.216, 9.702], [7.399, 4.626, 5.419], [4.439, 8.884, 5.481], [8.222, 4.952, 7.866], [5.248, 6.187, 5.384], [5.514, 1.264, 9.654], [1.017, 6.368, 7.86], [5.783, 4.693, 5.802], [9.318, 7.638, 8.489], [3.83, 10.073, 13.535], [10.24, 5.142, 11.399], [0.528, 1.277, 10.373], [3.556, 1.12, 13.219], [1.024, 3.004, 15.661], [8.778, 4.847, 6.319], [6.433, 10.168, 11.626], [7.301, 9.563, 6.859], [8.658, 9.953, 6.08], [9.429, 6.479, 11.14], [2.15, 9.641, 10.992], [10.303, 7.266, 7.244], [7.316, 2.057, 11.435], [10.142, 0.188, 8.175], [4.367, 7.405, 7.549], [8.139, 3.031, 10.427], [7.586, 9.566, 8.461], [0.325, 8.695, 6.591], [10.347, 1.604, 8.942], [0.586, 2.57, 6.316], [9.198, 3.826, 11.326], [6.732, 8.081, 6.456], [9.031, 9.529, 10.686], [4.208, 8.083, 9.932], [8.681, 9.315, 22.437], [5.182, 6.592, 22.636], [1.683, 8.066, 24.022], [7.223, 8.122, 20.148], [3.424, 1.67, 24.446], [-0.071, 0.23, 22.916], [5.175, 4.062, 22.44], [-0.071, 5.478, 22.923], [10.164, 8.277, 19.634], [5.184, 8.065, 24.026], [3.472, 5.132, 20.771], [2.975, 1.698, 17.044], [6.93, 0.228, 22.923], [6.526, 7.359, 17.291], [6.928, 1.668, 24.451], [5.204, 2.378, 18.709], [-0.068, 9.361, 24.389], [1.68, 6.591, 22.634], [4.264, 5.158, 14.742], [8.666, 3.911, 20.231], [1.679, 1.342, 22.63], [6.985, 2.735, 20.49], [8.676, 2.814, 24.027], [1.491, 9.342, 20.3], [1.999, 7.578, 19.364], [6.817, 5.164, 15.616], [7.102, 1.475, 18.66], [8.658, 5.631, 18.884], [1.676, 2.814, 24.023], [6.935, 9.361, 24.399], [1.678, 4.983, 18.74], [3.185, 2.578, 20.2], [3.432, 6.922, 24.446], [1.862, -0.074, 18.735], [3.482, 10.234, 20.729], [5.214, 3.743, 20.295], [8.699, 9.542, 20.244], [3.431, 6.193, 18.953], [-0.072, 1.667, 24.447], [3.43, 5.478, 22.921], [8.681, 6.592, 22.635], [3.555, 1.061, 18.898], [1.548, 3.797, 20.4], [8.679, 1.345, 22.634], [6.724, 6.512, 19.088], [8.32, -0.164, 18.486], [3.434, 9.364, 24.397], [-0.067, 6.919, 24.45], [8.372, 2.988, 18.418], [0.118, 6.439, 18.959], [5.187, 9.312, 22.441], [5.18, 1.341, 22.637], [6.815, 5.236, 20.771], [8.683, 8.065, 24.024], [6.929, 5.477, 22.924], [-0.016, 5.347, 20.787], [4.832, 7.46, 19.682], [3.429, 0.228, 22.92], [6.92, 4.11, 24.4], [1.686, 9.313, 22.436], [6.901, 1.357, 16.665], [5.176, 2.816, 24.025], [6.921, 0.1, 20.765], [-0.075, -0.005, 20.851], [5.384, 9.258, 20.323], [8.67, 4.064, 22.442], [6.934, 6.918, 24.451], [1.676, 4.063, 22.44], [5.269, 6.425, 15.842], [-0.078, 4.11, 24.397], [3.425, 4.113, 24.398], [10.383, 2.837, 20.254], [0.107, 7.964, 12.75], [2.28, 8.04, 14.46], [0.091, 6.62, 17.002], [9.857, 1.757, 13.54], [3.587, 6.639, 17.008], [5.226, 5.039, 18.661], [9.029, 4.397, 16.48], [1.606, 8.82, 16.775], [3.286, 1.986, 14.537], [5.147, 10.287, 18.635], [5.184, 3.085, 16.145], [1.275, 0.372, 15.308], [7.304, 9.499, 16.148], [1.879, 5.338, 15.109], [6.401, 5.704, 12.482]]}, "run_times": ["melt and quench of 2 cells with the learned potential PET-MAD, 64 runs (159 atoms): 1,975 to 6,452 s each on 4 vCPUs (AMD EPYC, Intel Xeon).", "r²SCAN relaxation, 127 runs (159 atoms): 155 to 1,009 s each on 16 vCPUs (AMD EPYC, Intel Xeon).", "HSE06 single point, 4 runs (159 atoms): 439 to 896 s each on 16 vCPUs (AMD EPYC, Intel Xeon).", "r²SCAN relaxation (159 atoms): 468 s on 16 vCPUs (AMD EPYC)."]}